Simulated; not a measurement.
{"property": "hyperfine couplings of a paramagnetic defect, as ESR and ENDOR would see them", "host": "monoclinic HfO₂", "formula": "HfO2", "defect": "an interstitial B", "symbol": "B_i", "charge": -2, "spin_S": "1/2", "method": "Every coupling is calculated by DFT, and not measured, in the plane-wave PAW program VASP 6.6.1 (a patched build), with the tensors as in Szász, Hornos, Marsman and Gali (Phys. Rev. B 88, 075202). Each is under its method's name: the screened hybrid HSE06; DD-PBE0, an unscreened hybrid with a share of 1/ε∞ = 0.22 of exact exchange (with ε∞ from r²SCAN in our DFT code); the meta-GGA r²SCAN; or the GGA PBEsol. With less exact exchange a trapped carrier tends to spread further. The cell has 144 sites, on r²SCAN's lattice from our DFT code, with the Γ point alone, a cutoff of 400 eV and the PAW files B, Hf_sv and O. The starting structure and the spin came from an earlier search over sites, shapes and spins, in r²SCAN and HSE06 in our DFT code. HSE06 relaxed it at that spin, aiming at forces under 0.05 eV/Å. Each method was then made self-consistent at that one structure and spin, from HSE06's orbitals. The contact term includes VASP's perturbative term for the core's polarisation at B and O, which VASP finds with a GGA's potential in every method. It leaves out the frozen core's polarisation at Hf. No quadrupole coupling is given for Hf, as the field gradient there depends too much on the PAW file or on spin–orbit coupling. The calculation is scalar-relativistic, with no spin–orbit coupling, and so has no g shift and no orbital term. It has no vibrations either. Nuclear spins, moments and abundances are from EasySpin's table, after Stone (IAEA INDC(NDS)-0658 and 0650).", "lab_check": "Couplings of a host's own d metal, or of a guest like it, with spin in its d shell are hardly checked, and may be as poor as those of other transition metals. For transition-metal guests' own nuclei, the method missed its check against 28 measured couplings: HSE06's median error in a coupling's size was 39%, with 8 within 30%. DD-PBE0's was 39%, r²SCAN's 51% and PBEsol's 48%. Even the 16 d³ and d⁵ ions of V to Fe, which have little orbital moment, were all too small in size in HSE06, by 30 to 57%. The 5 d⁷ and d⁸ ions of Co, Ni and Cu, whose orbital term is left out, were all too large, by 15 to 216%. For nuclei other than transition-metal guests' own, the method passed its check against 73 measured couplings of 45 centres: HSE06's median error in a coupling's size was 7%, with 65 within 30%. DD-PBE0's was 7%, r²SCAN's 10% and PBEsol's 19%. HSE06's median error in 16 measured quadrupole couplings' sizes was 8%, and 58 of 71 centres had the point group of their source's model. Signs weren't checked, and many of the measured values were read from abstracts or from others' tables. Another 8 measured centres have no finished calculation.", "known_error": "In tests in HSE06 on a few centres, the largest coupling of the atom with the most spin changed by up to 7% in a cell twice as large (5 centres, in SiC, AlN, Si₃N₄ and HfO₂), by up to 3% with a higher cutoff and finer grids (9 centres), and by under 1% when relaxed further (10). In the first two of those tests, weaker couplings changed by up to 11% and 6%. All of those were at the Γ point. For five more centres in smaller cells of InGaZnO₄, In₂O₃ and ZnO, three of them at a mean-value point, the higher cutoff and finer grids changed none by over 4%. In narrower gaps the spin reaches further, and the errors are larger: for Se⁺ in Si, in PBEsol, 512 sites on a mesh changed the nearest Si's coupling by about 20%, and a weaker one by over a factor of two. Each PAW file was tested on a few small radicals or free ions, against all-electron X2C in PySCF in the same functional, with the coupling's operator by our own code. Each isotope below has VASP's error in a for the worst test with s-like spin, and for the worst with pure p or d spin, whose a comes from polarisation alone, where there was such a test. Those errors are percentages of the all-electron HSE06 value, and a positive one lies on the side away from zero. With p or d spin, much of r²SCAN's and PBEsol's difference from HSE06 in a is this error in the core's treatment, so b and the atoms' spins compare the functionals more fairly. The field gradients weren't tested in that way. Quadrupole couplings of B, Zn, Ga, Ge and In may be somewhat off. Searching 47 defects again, with three times the random moves, found a state that was over 0.1 eV lower at 5 of their 154 stable charges (3%), all in oxides.", "definitions": "Couplings are for H = S·A·I, with the state's whole spin S, and include the sign of the isotope's magnetic moment. The isotropic part a is the contact term. The axial part b is half of the dipolar principal value of largest size, so an axial tensor has a + 2b along its axis and a − b across it. At g = 2, 28.0 MHz splits a line by 1 mT. Vzz is the electric field gradient's principal value of largest size, and η is |Vxx − Vyy|/|Vzz|. In the methods other than HSE06, b and Vzz are from the principal values whose axes lie nearest to HSE06's. An atom's spin is the net spin, in electrons, of all the space that is nearer to it than to any other atom, so a vacancy's is shared among its neighbours. The parts by angular momentum are those within its PAW sphere, which misses much of a diffuse orbital and can take in some of a neighbour's. Places are in Å from the defect's middle. They and the axes are in the Cartesian frame of the primitive cell below. A small v is a vacancy.", "notes": ["In the search this charge was never the lowest, at any Fermi level in the gap, so it would be seen only out of equilibrium, as after light or irradiation.", "Spin lies in the d shell of Hf. Except in high-spin d⁵ and octahedral d³, the missing orbital term can change its couplings by up to a factor of three, or even their sign."], "structure_in_HSE06": {"in_words": "One B lies between the sites, with 1 O at 1.48 Å and 5 Hf at 2.26 to 2.83 Å.", "atoms_as_element_x_y_z_spin": ["B 0.00 0.00 0.00 0.44", "O -0.70 -1.02 0.81 0.08", "Hf -2.17 0.50 0.36 0.04", "Hf 0.75 -2.18 -0.12 -0.01", "Hf 0.24 0.06 2.54 0.15", "O 1.38 1.70 1.47 0.07", "Hf 1.00 0.02 -2.46 0.03", "O 1.79 1.57 -1.22 0.00", "O 0.03 -1.71 -2.07 0.03", "O 1.84 -1.10 1.64 0.03", "O -1.36 2.39 -0.19 0.00", "Hf 2.77 0.42 0.40 0.03", "O 2.43 -1.09 -1.06 0.00", "O -1.49 1.10 2.29 0.01"]}, "spin_on_all_atoms_by_element": {"HSE06": {"B": 0.44, "Hf": 0.26, "O": 0.3}, "DD-PBE0": {"B": 0.44, "Hf": 0.26, "O": 0.3}, "r²SCAN": {"B": 0.44, "Hf": 0.26, "O": 0.3}, "PBEsol": {"B": 0.4, "Hf": 0.28, "O": 0.32}}, "isotopes": {"¹¹B": {"I": "3/2", "γ/2π_MHz/T": 13.663, "Q_barn": 0.04059, "natural_abundance_percent": 80.1, "tests_on_radicals": {"with s-like spin": {"all_electron_a_in_HSE06_MHz": 375, "VASP's_error_percent": {"HSE06": 1, "r²SCAN": 2, "PBEsol": 4}}, "with pure p spin": {"all_electron_a_in_HSE06_MHz": -22.0, "VASP's_error_percent": {"HSE06": 99, "r²SCAN": -81, "PBEsol": 5}}, "VASP's_error_in_b_in_HSE06_percent": 2}}, "¹⁷O": {"I": "5/2", "γ/2π_MHz/T": -5.774, "Q_barn": -0.0256, "natural_abundance_percent": 0.038, "tests_on_radicals": {"with s-like spin": {"all_electron_a_in_HSE06_MHz": -275, "VASP's_error_percent": {"HSE06": 3, "r²SCAN": 15, "PBEsol": 6}}, "with pure p spin": {"all_electron_a_in_HSE06_MHz": -58.8, "VASP's_error_percent": {"HSE06": 5, "r²SCAN": 69, "PBEsol": 19}}, "VASP's_error_in_b_in_HSE06_percent": 2}}, "¹⁷⁷Hf": {"I": "7/2", "γ/2π_MHz/T": 1.728, "Q_barn": 3.37, "natural_abundance_percent": 18.6, "tests_on_radicals": {"with pure d spin": "none", "with s-like spin": {"all_electron_a_in_HSE06_MHz": 511, "VASP's_error_percent": {"HSE06": 10, "r²SCAN": 10, "PBEsol": 12}}, "VASP's_error_in_b_in_HSE06_percent": -7}}}, "about_the_shells": "No symmetry was imposed on the runs. The approximate point group has those of the crystal's operations that keep the nearby atoms within 0.07 Å (0.2 Å in a flexible network, if its bonds match), and the main spins and their couplings within 15%, in HSE06 or on a mesh if one was run. Spins and tensors are averaged over it, since the supercell and its k-point often have less symmetry than the defect. Where they split like nuclei by more than that, the group found is too low. A shell is the nuclei of one element that lie about as far from the defect's middle and whose principal values match within about 5% of the largest, by symmetry or by chance. Its values are their mean, and its place, neighbours and axis are those of one of them. Only the defect's own atoms, those with the most spin and the most strongly coupled are given, and none that lies nearly as close to the defect's image in the next cell. The values are for one frozen structure, whose spin can be gathered on fewer atoms than ESR finds. A real centre that hops or tunnels between like distortions shows their average, and one on another of the host's sites may differ.", "approximate_point_group": "C1", "shells": [{"nucleus": "¹¹B", "count": 1, "role": "the defect's own and the one with the most spin in HSE06", "place_Å": "0.00 0.00 0.00", "neighbours": "1 O at 1.48 Å and 5 Hf at 2.26 to 2.83 Å", "spin_on_each_atom": {"HSE06": 0.443, "DD-PBE0": 0.441, "r²SCAN": 0.441, "PBEsol": 0.403}, "spin_in_its_sphere_in_HSE06": {"s": 0.013, "p": 0.204}, "isotropic_a_MHz": {"HSE06": 22.9, "DD-PBE0": 22.4, "r²SCAN": 58.1, "PBEsol": 26.7}, "core's_part_of_a_in_HSE06_MHz": -35.4, "axial_b_MHz": {"HSE06": 27.4, "DD-PBE0": 27.3, "r²SCAN": 28.6, "PBEsol": 24.3}, "principal_values_in_HSE06_MHz": [77.8, -6.33, -2.82], "axis_of_b_in_HSE06": "0.46 0.35 0.81", "quadrupole_coupling_eQVzz/h_MHz": {"HSE06": -2.38, "DD-PBE0": -2.37, "r²SCAN": -2.32, "PBEsol": -2.23}, "η_in_HSE06": 0.53}, {"nucleus": "¹⁷O", "count": 1, "place_Å": "1.38 1.70 1.47", "from_the_nearest_atom_with_the_most_spin_Å": 2.64, "neighbours": "4 Hf at 2.12 to 2.27 Å", "spin_on_each_atom": {"HSE06": 0.072, "DD-PBE0": 0.072, "r²SCAN": 0.071, "PBEsol": 0.07}, "spin_in_its_sphere_in_HSE06": {"s": 0.005, "p": 0.041}, "isotropic_a_MHz": {"HSE06": -42.8, "DD-PBE0": -42.0, "r²SCAN": -46.2, "PBEsol": -33.7}, "core's_part_of_a_in_HSE06_MHz": 6.8, "axial_b_MHz": {"HSE06": -9.0, "DD-PBE0": -9.02, "r²SCAN": -9.19, "PBEsol": -8.9}, "principal_values_in_HSE06_MHz": [-60.8, -33.9, -33.7], "axis_of_b_in_HSE06": "0.55 0.67 0.50", "quadrupole_coupling_eQVzz/h_MHz": {"HSE06": 0.99, "DD-PBE0": 0.98, "r²SCAN": 0.97, "PBEsol": 0.85}, "η_in_HSE06": 0.56}, {"nucleus": "¹⁷O", "count": 1, "place_Å": "-0.70 -1.02 0.81", "from_the_nearest_atom_with_the_most_spin_Å": 1.48, "neighbours": "1 B at 1.48 Å and 3 Hf at 2.08 to 2.24 Å", "spin_on_each_atom": {"HSE06": 0.085, "DD-PBE0": 0.085, "r²SCAN": 0.086, "PBEsol": 0.083}, "spin_in_its_sphere_in_HSE06": {"s": 0.002, "p": 0.057}, "isotropic_a_MHz": {"HSE06": -11.2, "DD-PBE0": -10.7, "r²SCAN": -21.5, "PBEsol": -5.22}, "core's_part_of_a_in_HSE06_MHz": 10.7, "axial_b_MHz": {"HSE06": -13.6, "DD-PBE0": -13.6, "r²SCAN": -13.0, "PBEsol": -12.8}, "principal_values_in_HSE06_MHz": [-38.4, 2.67, 1.99], "axis_of_b_in_HSE06": "0.51 0.59 0.63", "quadrupole_coupling_eQVzz/h_MHz": {"HSE06": -1.83, "DD-PBE0": -1.84, "r²SCAN": -1.94, "PBEsol": -1.67}, "η_in_HSE06": 0.22}, {"nucleus": "¹⁷⁷Hf", "count": 1, "place_Å": "1.00 0.02 -2.46", "from_the_nearest_atom_with_the_most_spin_Å": 2.66, "neighbours": "7 O at 2.02 to 2.40 Å and 1 B at 2.66 Å", "spin_on_each_atom": {"HSE06": 0.033, "DD-PBE0": 0.032, "r²SCAN": 0.03, "PBEsol": 0.031}, "spin_in_its_sphere_in_HSE06": {"s": 0.001, "p": 0.001, "d": 0.023}, "isotropic_a_MHz": {"HSE06": 30.6, "DD-PBE0": 30.4, "r²SCAN": 26.2, "PBEsol": 28.4}, "axial_b_MHz": {"HSE06": 2.06, "DD-PBE0": 2.09, "r²SCAN": 1.73, "PBEsol": 2.05}, "principal_values_in_HSE06_MHz": [34.7, 29.0, 28.0], "axis_of_b_in_HSE06": "-0.44 0.15 0.88"}, {"nucleus": "¹⁷⁷Hf", "count": 1, "place_Å": "2.47 2.64 3.03", "from_the_nearest_atom_with_the_most_spin_Å": 4.72, "neighbours": "7 O at 2.05 to 2.24 Å", "spin_on_each_atom": {"HSE06": 0.008, "DD-PBE0": 0.008, "r²SCAN": 0.009, "PBEsol": 0.01}, "spin_in_its_sphere_in_HSE06": {"s": 0.001, "p": 0.001, "d": 0.008}, "isotropic_a_MHz": {"HSE06": 19.9, "DD-PBE0": 20.2, "r²SCAN": 19.5, "PBEsol": 20.7}, "axial_b_MHz": {"HSE06": 1.34, "DD-PBE0": 1.36, "r²SCAN": 1.29, "PBEsol": 1.54}, "principal_values_in_HSE06_MHz": [22.6, 18.9, 18.3], "axis_of_b_in_HSE06": "0.59 0.44 0.68"}, {"nucleus": "¹⁷O", "count": 1, "place_Å": "0.03 -1.71 -2.07", "from_the_nearest_atom_with_the_most_spin_Å": 2.68, "neighbours": "3 Hf at 2.02 to 2.13 Å", "spin_on_each_atom": {"HSE06": 0.033, "DD-PBE0": 0.033, "r²SCAN": 0.033, "PBEsol": 0.033}, "spin_in_its_sphere_in_HSE06": {"s": 0.002, "p": 0.021}, "isotropic_a_MHz": {"HSE06": -13.2, "DD-PBE0": -13.0, "r²SCAN": -14.8, "PBEsol": -10.7}, "core's_part_of_a_in_HSE06_MHz": 3.56, "axial_b_MHz": {"HSE06": -4.57, "DD-PBE0": -4.57, "r²SCAN": -4.66, "PBEsol": -4.38}, "principal_values_in_HSE06_MHz": [-22.3, -8.66, -8.6], "axis_of_b_in_HSE06": "-0.18 0.62 0.77", "quadrupole_coupling_eQVzz/h_MHz": {"HSE06": 1.01, "DD-PBE0": 0.97, "r²SCAN": 0.83, "PBEsol": 0.67}, "η_in_HSE06": 0.87}, {"nucleus": "¹⁷⁷Hf", "count": 1, "place_Å": "-2.17 0.50 0.36", "from_the_nearest_atom_with_the_most_spin_Å": 2.26, "neighbours": "7 O at 2.12 to 2.34 Å and 1 B at 2.26 Å", "spin_on_each_atom": {"HSE06": 0.036, "DD-PBE0": 0.036, "r²SCAN": 0.037, "PBEsol": 0.048}, "spin_in_its_sphere_in_HSE06": {"p": 0.001, "d": 0.023}, "isotropic_a_MHz": {"HSE06": 11.5, "DD-PBE0": 11.6, "r²SCAN": 11.0, "PBEsol": 14.5}, "axial_b_MHz": {"HSE06": 2.62, "DD-PBE0": 2.67, "r²SCAN": 2.62, "PBEsol": 3.0}, "principal_values_in_HSE06_MHz": [16.8, 9.66, 8.17], "axis_of_b_in_HSE06": "-0.50 0.12 0.86"}, {"nucleus": "¹⁷⁷Hf", "count": 1, "place_Å": "0.24 0.06 2.54", "from_the_nearest_atom_with_the_most_spin_Å": 2.55, "neighbours": "7 O at 2.03 to 2.29 Å and 1 B at 2.55 Å", "spin_on_each_atom": {"HSE06": 0.149, "DD-PBE0": 0.148, "r²SCAN": 0.147, "PBEsol": 0.143}, "spin_in_its_sphere_in_HSE06": {"s": 0.001, "p": 0.002, "d": 0.134}, "isotropic_a_MHz": {"HSE06": -4.98, "DD-PBE0": -4.0, "r²SCAN": -10.3}, "axial_b_MHz": {"HSE06": 4.12, "DD-PBE0": 4.22, "r²SCAN": 3.74, "PBEsol": 4.15}, "principal_values_in_HSE06_MHz": [-12.1, -6.11, 3.26], "axis_of_b_in_HSE06": "-0.09 -0.43 0.90"}], "agreement_between_methods": {"about": "Each is against HSE06. The overlap is 1 − Σ|s − s′|/Σ(|s| + |s′|) over all atoms, and is 1 where their spins are the same. The counts and the mean are over the shells above that have a principal value of 5 MHz or more in HSE06, and the mean is of the changes' sizes, in the principal value whose axis lies nearest to that of HSE06's largest. DD-PBE0 has nearly HSE06's share of exact exchange in this host, so their agreement is little test.", "DD-PBE0": {"overlap_of_the_atoms'_spins": 1.0, "shells_with_the_same_sign_of_a": "8 of 8", "same_strongest_shell": true, "mean_change_in_the_largest_principal_value_percent": 2}, "r²SCAN": {"overlap_of_the_atoms'_spins": 0.99, "shells_with_the_same_sign_of_a": "8 of 8", "same_strongest_shell": true, "mean_change_in_the_largest_principal_value_percent": 18}, "PBEsol": {"overlap_of_the_atoms'_spins": 0.95, "shells_with_the_same_sign_of_a": "8 of 8", "same_strongest_shell": true, "mean_change_in_the_largest_principal_value_percent": 13}}, "host_crystal": {"space_group": "P2_1/c", "primitive_cell_Å": ["5.1136 0.0000 -0.0068", "0.0000 5.1816 0.0000", "-0.8647 0.0000 5.2237"], "supercell_matrix": [[-1, 2, -1], [1, 2, 1], [2, -1, -1]], "nearest_image_Å": 12.4}, "run_times": ["a rough start in PBEsol or PBEsol+U, an HSE06 relaxation, and the couplings in HSE06 and then in the three other methods, in VASP (145 atoms): 6,230 s on 16 vCPUs (AMD EPYC)."]}